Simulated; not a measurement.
{"formula": "Cs4Ag2AsP", "space_group": "Amm2", "property": "effective masses", "method": {"name": "r²SCAN+rVV10 without spin–orbit coupling or phonons, as the bare bands' conductivity masses, averaged over each edge's carriers at 300 K", "program": "The DFT code and BoltzTraP2 26.3.1", "known_error": "In our tests against HSE06 with spin–orbit coupling, r²SCAN's mean masses were 8% off for the electrons of 12 semiconductors and 13% off for the holes of nine, which were mostly too light."}, "notes": ["A carrier's mass is the harmonic mean over directions.", "The distance to the next band is the least at one k-point, among the states within 0.1 eV of the edge.", "Coordinates of k are in the reciprocal axes of the conventional cell.", "The remaining notes are on the crystal's structure and ground state.", "The gap in r²SCAN+rVV10 is typically 20 to 30% too narrow, by our tests."], "structure": {"cell": {"a": 6.311, "b": 10.975, "c": 8.01}, "sites": [["Cs", "4d", 0, 0.1697, 0], ["Cs", "4e", 0.5, 0.1717, 0.2897], ["Ag", "4c", 0.256, 0, 0.6521], ["As", "2a", 0, 0, 0.4081], ["P", "2b", 0.5, 0, 0.8879]], "relaxed_in": "r²SCAN+rVV10", "starting_structure": "a calculated one from the Open Quantum Materials Database"}, "values": {"electron_mass_mₑ": 0.41, "electron_masses_by_direction_mₑ": {"along c": 0.36, "along a": 0.38, "along b": 0.54}, "electron_density_of_states_mass_mₑ": 0.69, "effective_density_of_conduction_states_at_300_K_per_cm3": 1.5e+19, "conduction_bottom_at": "zone-boundary point k = (0, 0.5, 0.5)", "distance_to_the_next_conduction_band_eV": 0.48, "hole_mass_mₑ": 1.6, "hole_masses_by_direction_mₑ": {"along b": 0.91, "along a": 2.0, "along c": 3.1}, "hole_density_of_states_mass_mₑ": 1.5, "effective_density_of_valence_states_at_300_K_per_cm3": 4.7e+19, "valence_top_at": "Γ", "distance_to_the_next_valence_band_eV": 0.48}, "ground_state": {"method": "r²SCAN+rVV10", "program": "dft", "energy_above_hull_meV_per_atom": 0, "magnetic_order": "none"}, "run_times": {"this_property": ["r²SCAN+rVV10 single point with band energies (8 atoms, 36 k-points, bands at 42 k-points): 19 s on 4 vCPUs (Intel Xeon).", "r²SCAN+rVV10 single point with band energies, 5 runs (8 atoms, 36 k-points): from 14 s to 22 s (both of those: bands at 320 k-points) on 16 vCPUs, summing to 88 s.", "BoltzTraP2, band interpolation and Boltzmann transport (8 atoms, 3 bands, 583 irreducible k-points): 12 s on 4 vCPUs (AMD EPYC).", "Together these used 26 vCPU-minutes."]}}